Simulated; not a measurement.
{"formula": "Cs3NaPb4", "space_group": "Cmcm", "property": "dielectric response", "method": {"name": "r²SCAN perturbation theory, at 0 K", "program": "dft", "known_error": "In our tests against measurements, in r²SCAN, electronic permittivities of main-group and closed-shell compounds were typically 4% too high (65 crystals), and static ones under 20 were 4% off (85, mostly measured at room temperature)."}, "notes": ["In our tests on crystals that have gaps under 1.5 eV and no Pb or Bi, the electronic permittivity was up to 40% off.", "The indices and the reflectance, at normal incidence, hold well below the gap and above the vibrations, and the polarisability is by Clausius and Mossotti's relation. A single permittivity is a mean over directions, and the single index and the reflectance follow from the mean electronic permittivity. The principal indices are listed lowest first, and the birefringence is their spread.", "Tensors have x along a and y in the plane of a and b, and a Born tensor is that of the atom at its site's listed position, with a row for each direction of the field. An element's sites are numbered in the structure's order.", "The listed frequencies are harmonic, at Γ and transverse, with each degenerate set given once. Stability away from Γ wasn't calculated."], "caution": "Some of these results are doubtful; see the notes after them.", "values": {"static_permittivity": 14.1, "electronic_permittivity": 9.27, "ionic_permittivity": 4.82, "refractive_index": 3.05, "principal_refractive_indices": [2.792, 2.906, 3.402], "birefringence": 0.61, "reflectance_below_the_gap": 0.256, "electronic_polarisability_Å3_per_formula_unit": 63.5, "static_permittivity_tensor": [[16.6, 0, 0], [0, 12.4, 0], [0, 0, 13.3]], "electronic_permittivity_tensor": [[11.6, 0, 0], [0, 7.8, 0], [0, 0, 8.45]], "born_charges_e": [{"site": "Cs1", "mean": 1.35, "tensor": [[1.31, 0, 0], [0, 1.46, 0], [0, 0, 1.3]]}, {"site": "Cs2", "mean": 1.3, "tensor": [[1.53, 0, 0], [0, 1.24, 0.21], [0, -0.06, 1.12]]}, {"site": "Na", "mean": 0.6, "tensor": [[-0.07, 0, 0], [0, 0.47, -0.94], [0, -0.93, 1.39]]}, {"site": "Pb1", "mean": -1.1, "tensor": [[-0.62, 0, 0], [0, -1.08, 0.67], [0, 0.93, -1.6]]}, {"site": "Pb2", "mean": -1.17, "tensor": [[-1.53, -0.57, 0], [-0.87, -1.12, 0], [0, 0, -0.86]]}], "infrared_active_frequencies_cm-1": [22, 23, 36, 38, 42, 45, 48, 48, 48, 52, 64, 89, 91, 95, 101, 109, 122, 131, 186, 189], "permittivity_that_each_adds": [0.02, 0.01, 0.84, 1.09, 0.51, 1.12, 0.09, 0.07, 0.05, 0.36, 0.14, 0.08, 0.18, 0.04, 0.0, 0.01, 0.0, 0.0, 0.15, 0.06], "other_optical_frequencies_cm-1": [22, 26, 29, 29, 30, 30, 32, 33, 34, 38, 41, 44, 46, 50, 51, 60, 61, 71, 73, 78, 92, 95, 99, 124, 130], "highest_polar_longitudinal_frequency_cm-1": 191}, "structure": {"cell": {"a": 7.416, "b": 17.507, "c": 11.175}, "sites": [["Cs", "4c", 0, 0.2373, 0.25], ["Cs", "8f", 0, 0.3885, 0.5548], ["Na", "4a", 0, 0, 0], ["Pb", "8f", 0, 0.1715, 0.6137], ["Pb", "8g", 0.2179, 0.9528, 0.25]], "relaxed_in": "r²SCAN", "starting_structure": "a measured one from the Crystallography Open Database"}, "ground_state": {"method": "r²SCAN", "program": "dft", "energy_above_hull_meV_per_atom": 0, "magnetic_order": "none"}, "notes_on_the_results": {"notes": ["The k-mesh may be coarse for the vibrations. It wasn't refined further, since a small error in their forces would change the static permittivity by under 4%.", "The least direct gap is only 1.04 eV in r²SCAN, whose gaps are usually too narrow, and spin–orbit coupling is left out, so the electronic permittivity and the figures that follow from it may be far off.", "Of the 4.82 that the ions add to the mean permittivity, 1.12 comes from the vibration at 45 cm⁻¹ (kinetic energy 74% Cs and 24% Pb), 1.09 from that at 38 cm⁻¹ (76% Cs and 24% Pb) and 0.84 from that at 36 cm⁻¹ (89% Cs and 11% Pb). The polar vibrations' mean frequency, weighted by what each adds and taken over inverse squares, is 43 cm⁻¹.", "The lowest optical vibration's kinetic energy is 89% Pb and 11% Cs, and the highest one's 97% Na.", "The structure's symmetry forbids piezoelectricity.", "The remaining notes are on the crystal's structure and ground state.", "Spin–orbit coupling narrows the gap in r²SCAN little, if at all. In our tests on such compounds of Pb, Bi or Po, that gap was typically 20 to 30% narrower than HSE06's, which may itself be too wide."]}, "run_times": {"this_property": ["r²SCAN DFPT Γ-point phonons, permittivity and Born charges with their ground state (16 atoms, 45 k-points, 360-point k-mesh for the density and further k-points of its own for the field's response): 5.0 min on 16 vCPUs (AMD EPYC)."]}}